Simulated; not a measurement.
{"formula": "BaGe2", "space_group": "Pnma", "property": "point defect", "of": {"defect": "N on Ge's site", "site": ["Ge", "4c", 0.1955, 0.25, 0.4608]}, "method": {"name": "HSE06 supercell at one k-point, with the atoms held where r²SCAN left them after a search in PBEsol, and corrected for its size", "program": "VASP 6.6.1, with our DFT code for the band gap and the permittivities, and pydefect 0.10.1 for the correction", "known_error": "Twenty donors' levels were 0.13 eV from measured ones on average, but the eight deeper than 0.1 eV were 0.3 off and the worst 1.2."}, "notes": ["Only the nearest neighbours are listed, so longer bonds may be left out."], "structure": {"cell": {"a": 9.181, "b": 6.844, "c": 11.704}, "sites": [["Ba", "4c", 0.0137, 0.25, 0.1918], ["Ba", "4c", 0.3457, 0.25, 0.9057], ["Ge", "4c", 0.1955, 0.25, 0.4608], ["Ge", "4c", 0.422, 0.25, 0.5908], ["Ge", "8d", 0.1933, 0.0647, 0.6482]], "relaxed_in": "r²SCAN", "starting_structure": "a calculated one from the Materials Project"}, "values": {"host_band_gap_eV": 0.99, "stable_charges": [1, -1], "transition_levels": [{"charges": "+1/-1", "above_valence_band_eV": 0.86, "below_conduction_band_eV": 0.13}]}, "ground_state": {"method": "r²SCAN", "program": "our DFT code", "energy_above_hull_meV_per_atom": 0, "magnetic_order": "none"}, "notes_on_the_results": {"notes": ["Charges from +1 to −1 were calculated, in a supercell of 48 atoms whose images lie 11.5 Å apart. There, at one mean-value k-point, away from Γ, VASP relaxed 14 defect structures with PBEsol, and then, with r²SCAN, the best at each charge that the defect held. A relaxation stops, often at its first step in the second functional, once it is predicted to gain under 4 meV more in the first or 8 meV in the second, and that gain is counted. One that runs out of steps may have up to 50 meV left. The size correction (after Kumagai and Oba) uses a static permittivity of 18.2 to 19.6 by axis. Of three sites it is on the one that is lowest at a charge of +1, by 0.03 and 0.28 eV in PBEsol. Its other charges were started only there, and on another site its levels may differ.", "VASP then ran HSE06 on three of the defect's structures and on the perfect cell, with the atoms held. Those are the states that were stable in r²SCAN or might become so, and the hybrid hasn't tested any other charge. The valence-band top is the perfect cell's highest level, moved by r²SCAN's step from its k-point to the true top, and the gap of 1.0 eV is HSE06's by our DFT code.", "As the Fermi level rises through the gap, the defect's charge goes from +1 to −1. (+1/−1) lies 0.86 eV above the valence-band top and 0.13 eV below the conduction-band bottom. It takes more than one electron at once (negative U), and there the charge 0 lies 0.12 eV higher by a hydrogen-like estimate.", "Counting from the valence-band top, the study from r²SCAN's energies, in the same gap, has (+1/−1) at 0.76 eV.", "At a charge of +1, it has 3 Ge at 2.01 to 2.07 Å, where Ge had 3 Ge at 2.53 to 2.58 Å, and lies 1.9 Å off the site, and one Ge atom has moved 2.4 Å towards the defect's site. At a charge of −1, it has 1 Ge at 1.89 Å, where Ge had 3 Ge at 2.53 to 2.58 Å (of which 2 Ge are now 3.57 to 3.76 Å away), and lies 1.0 Å off the site, and one Ge atom has moved 1.0 Å towards the defect's site.", "The remaining notes are on the crystal's structure and ground state.", "At its size, the gap in r²SCAN is typically 20 to 40% too narrow, by our tests, and can be under half the real one."]}, "run_times": {"this_property": ["Our DFT code, r²SCAN single point (24 atoms, 18 k-points): 90 s on 4 vCPUs (AMD EPYC 7R43).", "Our DFT code, HSE06 single point with band energies (24 atoms, 18 k-points, bands at 3 k-points): 4.5 min on 32 vCPUs (AMD EPYC).", "Our DFT code, r²SCAN single point with band energies (24 atoms, 32 k-points, bands at 4 k-points): 45 s on 4 vCPUs (Intel Xeon 6975P-C).", "Our DFT code, r²SCAN DFPT Γ-point phonons, permittivity and Born charges with their ground state (24 atoms, 36 k-points, further k-points of its own for the field's response): 10 min on 16 vCPUs (AMD EPYC).", "pydefect, finite-size charge corrections, 14 runs: 2 to 3 s each on 4 vCPUs (AMD EPYC), summing to 30 s.", "Its runs, timed or not, include those on the perfect crystal, and the semilocal search for the defect's structures."]}}